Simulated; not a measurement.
{"formula": "La2NiO4", "space_group": "Cmce", "property": "a calculation that gave no result", "of": {"calculation": "a search for hops corrected by DFT", "settings": {"ion": "Ni", "by": "interstitial", "directions": 1}}, "method": {"name": "a search for hops corrected by DFT, for the crystal as relaxed in r²SCAN+U (U = 2.4 eV on Ni)", "program": "UPET 0.3.1, and the DFT code"}, "notes": ["The remaining notes are on the crystal's structure and ground state.", "In our tests on oxides of divalent Mn or Ni, the gap in r²SCAN with a U was mostly too narrow, by up to 1.8 eV.", "r²SCAN+U can choose the wrong magnetic order, or give one to a crystal that really has none."], "structure": {"cell": {"a": 5.475, "b": 12.444, "c": 5.609}, "sites": [["La", "8f", 0, 0.1366, 0.4874], ["Ni", "4a", 0, 0, 0], ["O", "8e", 0.25, 0.4865, 0.25], ["O", "8f", 0, 0.1778, 0.0527]], "relaxed_in": "r²SCAN+U (U = 2.4 eV on Ni)", "starting_structure": "a measured one from the Crystallography Open Database"}, "ground_state": {"method": "r²SCAN+U", "program": "dft", "energy_above_hull_meV_per_atom": 10, "magnetic_order": "antiferromagnetic"}, "notes_on_the_results": {"notes": ["No barrier is given for interstitial Ni, since DFT didn't settle the saddle in 10 steps from the learned potential's structure. The search ran in the learned potential PET-OMat, in a supercell of 84 atoms that repeats every 11.2 Å, with the crystal's lattice held. The interstitial is made by adding Ni²⁺, against a uniform background charge. As the potential relaxes it in this supercell, without DFT, the interstitial can rest in several forms. Form A is at (0.19, 0.30, 0.28), with 3 O at 1.98 to 2.08 Å, 1 more O at 2.51 Å and 3 La at 2.52 to 2.81 Å. Form B, which is 0.60 eV higher, is a pair of Ni atoms 2.35 Å apart that share one Ni site. Energies are counted from the interstitial's lowest form, and the potential's values, in the same supercell, are in brackets. Those values, all of the potential's other figures below and the lengths of the hops come from structures that the potential relaxed and DFT didn't. The interstitial's hop calculated in r²SCAN+U is one from form A to form A, of 2.75 Å in the ac plane, with its saddle at 1.35 eV (0.53). DFT's steps broke off before they had settled the saddle at 1.35 eV, so that energy is only the last step's, and is no result. The potential's own energies, on structures that it relaxed and DFT didn't, give 0.53 eV in this supercell. Taken as they stand, DFT's give a path along a at 1.35 eV. That figure comes from a run that broke down, so it is no result. As the potential relaxes it, form A has equivalent places 0.7 Å apart, which the search counts as one. No saddle was sought for the step between them, so if the path needs that step, the barrier may be higher. For such a defect a potential can be much farther from DFT than for a simple ion in a salt. In the supercell the potential has 0.53 eV for the saddle that limits its own easiest path, and on the same structures, with no atom moved, a second potential, MACE-MPA-0, has 0.52 eV."]}, "run_times": {"this_calculation": ["The learned potential PET-OMat, relaxations and nudged elastic bands for an interstitial's hops, then single points of the smaller cell in MACE-MPA-0 (85 atoms, at least 4 paths, minima and saddles relaxed again with 253 atoms): 33 min on 16 vCPUs (AMD EPYC).", "The learned potential PET-OMat, finite-difference Hessian to precondition DFT's steps, 2 runs (85 atoms): 69 s each on 4 vCPUs (AMD EPYC).", "r²SCAN+U single point, 20 runs (85 atoms, 1 k-point, spin-polarised, charged cell): 25 to 46 s each on 16 vCPUs, summing to 11 min.", "Together these used 12 vCPU-hours."]}}